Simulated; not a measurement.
{"formula": "Cu2GeF6", "space_group": "P4_2/mnm", "property": "electronic permittivity and Born charges", "method": {"name": "HSE06 perturbation theory, with the ions held, on the structure from r²SCAN", "program": "dft", "known_error": "In our tests of HSE06 on 19 crystals without moments, the electronic permittivity was typically 2% from the measured one, and at worst 35% too low."}, "notes": ["HSE06, or a U, can also open a gap in a crystal that is really a metal, and an insulator's response then doesn't apply to it.", "The indices and the reflectance, at normal incidence, hold well below the gap and above the vibrations, and the polarisability is by Clausius and Mossotti's relation. A single permittivity is a mean over directions, and the single index and the reflectance follow from the mean electronic permittivity. The principal indices are listed lowest first, and the birefringence is their spread.", "Tensors have x along a and y in the plane of a and b, and a Born tensor is that of the atom at its site's listed position, with a row for each direction of the field. An element's sites are numbered in the structure's order.", "The structure's stability wasn't tested in HSE06.", "The remaining notes are on the crystal's structure and ground state.", "r²SCAN puts Cu's and Ag's filled d levels too high, so such a compound's gap is typically 1 to 2 eV too narrow, and can close."], "caution": "Some of these results are doubtful; see the notes after them.", "structure": {"cell": {"a": 4.971, "c": 9.049}, "sites": [["Cu", "4e", 0, 0, 0.3527], ["Ge", "2a", 0, 0, 0], ["F", "4f", 0.2567, 0.2567, 0], ["F", "8j", 0.3194, 0.3194, 0.3558]], "relaxed_in": "r²SCAN", "starting_structure": "a calculated one from the Alexandria database"}, "values": {"electronic_permittivity": 2.5, "refractive_index": 1.58, "principal_refractive_indices": [1.577, 1.577, 1.588], "birefringence": 0.011, "reflectance_below_the_gap": 0.051, "electronic_polarisability_Å3_per_formula_unit": 8.89, "electronic_permittivity_tensor": [[2.49, 0, 0], [0, 2.49, 0], [0, 0, 2.52]], "born_charges_e": [{"site": "Cu", "mean": 1.34, "tensor": [[1.34, 0.03, 0], [0.03, 1.34, 0], [0, 0, 1.33]]}, {"site": "Ge", "mean": 3.78, "tensor": [[3.78, 0.21, 0], [0.21, 3.78, 0], [0, 0, 3.78]]}, {"site": "F1", "mean": -1.05, "tensor": [[-1.2, -0.58, 0], [-0.58, -1.2, 0], [0, 0, -0.75]]}, {"site": "F2", "mean": -1.09, "tensor": [[-1.02, -0.33, -0.16], [-0.33, -1.02, -0.16], [-0.1, -0.1, -1.23]]}]}, "ground_state": {"method": "r²SCAN", "program": "dft", "energy_above_hull_meV_per_atom": 151, "magnetic_order": "none"}, "notes_on_the_results": {"notes": ["The crystal has no gap in r²SCAN, and a separate run found one of 1.84 eV in HSE06.", "Where the gap without exact exchange is narrow or closed, as it is here, HSE06's electronic permittivity can be far off."]}, "run_times": {"this_property": ["HSE06 single point (18 atoms, 36 k-points): 8 s on 16 vCPUs (AMD EPYC).", "HSE06 DFPT permittivity and Born charges with their ground state (18 atoms, 36 k-points, further k-points of its own for the field's response): 2.3 min on 16 vCPUs (Intel Xeon).", "Together these used 39 vCPU-minutes."]}}